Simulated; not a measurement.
{"formula": "AgBiSe3", "space_group": "Cmcm", "property": "phonon spectrum", "method": {"name": "harmonic phonons by finite displacements in r²SCAN+rVV10", "program": "The DFT code for the forces and phonopy 4.13 for the interpolation, with our own scripts for the force constants and sums", "known_error": "In our tests on crystals that r²SCAN makes metals without moments, the entropy at 298 K was typically 2% from the measured one and at worst 13% too low (13 crystals), the highest optical frequency at Γ, without any longitudinal shift, typically 4% and at worst 14% (14), and the zone's boundary wasn't tested."}, "notes": ["The force constants are from frozen waves at 6 distinct wavevectors, on a superlattice that is at least 8 Å across. The softest waves were calculated again with more k-points.", "The electrons are smeared by 0.15 eV, which weakens any anomaly that comes from the Fermi surface.", "The sums over the modes are given whether or not the crystal survives to each temperature, and leave out anharmonicity, thermal expansion and the electrons' part.", "The k-points can move a metal's low modes far: in our tests a denser mesh raised one by half in one metal, and made a large imaginary one real in another.", "An instability that the Fermi surface causes between the calculated wavevectors could be missed, as could a weak one to a uniform strain.", "The Debye temperature is that of a Debye spectrum with the same mean frequency, and can lie far from the usual one, which rests on the sound waves.", "Wavevectors q are in the reciprocal axes of the conventional cell. After ≡ comes the shortest equivalent one.", "The vibrations are calculated without spin–orbit coupling, which can shift them with such heavy atoms.", "The remaining notes are on the crystal's structure and ground state.", "r²SCAN+rVV10 puts Cu's and Ag's filled d levels too high, so such a compound's gap is typically 0.6 to 1.1 eV too narrow, and can close."], "caution": "Some of these results are doubtful; see the notes after them.", "structure": {"cell": {"a": 4.119, "b": 14.316, "c": 8.6}, "sites": [["Ag", "4a", 0, 0, 0], ["Bi", "4c", 0, 0.2591, 0.25], ["Se", "4c", 0, 0.8956, 0.25], ["Se", "8f", 0, 0.3763, 0.61]], "relaxed_in": "r²SCAN+rVV10", "starting_structure": "a calculated one from the Alexandria database"}, "values": {"has_imaginary_modes": false, "highest_frequency_cm-1": 241, "optical_frequencies_at_gamma_cm-1": [19, 24, 35, 38, 46, 48, 50, 53, 62, 69, 69, 71, 71, 73, 93, 98, 101, 105, 121, 126, 128, 148, 169, 186, 189, 233, 241], "frequencies_at_zone_boundary_cm-1": {"q = (1, 0, 1/2) ≡ (0, 1, 1/2)": [10, 10, 27, 27, 41, 41, 43, 43, 50, 50, 70, 70, 73, 73, 83, 83, 88, 88, 103, 103, 110, 110, 128, 128, 164, 164, 187, 187, 238, 238], "q = (0, 0, 1/2)": [15, 15, 23, 23, 31, 31, 39, 39, 40, 40, 66, 66, 70, 70, 73, 73, 85, 85, 100, 100, 106, 106, 129, 129, 161, 161, 186, 186, 239, 239], "q = (1, 0, 0) ≡ (0, 1, 0)": [21, 23, 26, 31, 31, 34, 39, 41, 47, 52, 62, 67, 75, 76, 78, 83, 85, 98, 100, 105, 115, 123, 124, 130, 152, 176, 186, 188, 231, 241], "q = (1/2, 1/2, 1/2)": [34, 34, 43, 43, 53, 53, 57, 57, 62, 62, 69, 69, 78, 78, 93, 93, 96, 96, 111, 111, 118, 118, 143, 143, 154, 154, 181, 181, 228, 228], "q = (1/2, 1/2, 0)": [35, 40, 41, 41, 48, 50, 57, 59, 63, 64, 67, 69, 77, 87, 88, 92, 102, 105, 106, 107, 124, 126, 140, 142, 145, 154, 176, 187, 230, 236]}, "dispersion_cm-1": {"(ζ, 0, 0)": {"ζ = 0": [0, 0, 0, 19, 24, 35, 38, 46, 48, 50, 53, 62, 69, 69, 71, 71, 73, 93, 98, 101, 105, 121, 126, 128, 148, 169, 186, 189, 233, 241], "ζ = 1/2*": [37, 38, 40, 42, 48, 55, 58, 60, 62, 63, 64, 67, 76, 83, 90, 101, 102, 104, 105, 110, 120, 124, 139, 143, 145, 154, 176, 187, 230, 236], "ζ = 1": [21, 23, 26, 31, 31, 34, 39, 41, 47, 52, 62, 67, 75, 76, 78, 83, 85, 98, 100, 105, 115, 123, 124, 130, 152, 176, 186, 188, 231, 241]}, "(0, ζ, 0)": {"ζ = 0": [0, 0, 0, 19, 24, 35, 38, 46, 48, 50, 53, 62, 69, 69, 71, 71, 73, 93, 98, 101, 105, 121, 126, 128, 148, 169, 186, 189, 233, 241], "ζ = 1/2*": [17, 17, 27, 27, 34, 36, 39, 44, 46, 47, 48, 62, 72, 76, 77, 78, 80, 95, 99, 103, 111, 120, 125, 129, 150, 173, 186, 188, 232, 241], "ζ = 1": [21, 23, 26, 31, 31, 34, 39, 41, 47, 52, 62, 67, 75, 76, 78, 83, 85, 98, 100, 105, 115, 123, 124, 130, 152, 176, 186, 188, 231, 241]}, "(0, 0, ζ)": {"ζ = 0": [0, 0, 0, 19, 24, 35, 38, 46, 48, 50, 53, 62, 69, 69, 71, 71, 73, 93, 98, 101, 105, 121, 126, 128, 148, 169, 186, 189, 233, 241], "ζ = 1/4*": [9, 12, 15, 24, 26, 37, 38, 39, 45, 45, 59, 67, 69, 71, 72, 73, 73, 91, 99, 102, 103, 115, 127, 128, 152, 168, 186, 187, 235, 240], "ζ = 1/2": [15, 15, 23, 23, 31, 31, 39, 39, 40, 40, 66, 66, 70, 70, 73, 73, 85, 85, 100, 100, 106, 106, 129, 129, 161, 161, 186, 186, 239, 239]}}, "density_of_states": {"bin_width_cm-1": 20, "percent_of_modes": [1, 11, 18, 16, 15, 11, 7, 6, 3, 6, 0, 6, 1]}, "mean_frequency_cm-1": 98, "mean_frequency_by_element_cm-1": {"Ag": 79, "Bi": 60, "Se": 117}, "debye_temperature_of_the_mean_frequency_K": 188, "widest_gap_cm-1": 39, "branch_groups": [{"branches": 28, "range_cm-1": [0, 189], "kinetic_energy_percent": {"Se": 57, "Ag": 21, "Bi": 21}}, {"branches": 2, "range_cm-1": [228, 241], "kinetic_energy_percent": {"Se": 99}}], "zero_point_energy_meV_per_atom": 18.2, "vibrational_free_energy_meV_per_atom": {"50 K": 16, "100 K": 7, "200 K": -25, "298 K": -70, "600 K": -250, "1000 K": -549}, "vibrational_entropy_J_per_K_mol_atoms": {"50 K": 10.6, "100 K": 22.9, "200 K": 38.5, "298 K": 48.1, "600 K": 65.3, "1000 K": 78.0}, "isochoric_heat_capacity_J_per_K_mol_atoms": {"50 K": 14.4, "100 K": 20.7, "200 K": 23.7, "298 K": 24.3, "600 K": 24.8, "1000 K": 24.9}, "isochoric_specific_heat_at_298_K_J_per_g_K": 0.22, "mean_on_site_force_constant_N_per_m": {"Ag": 51, "Bi": 58, "Se": 79}, "rms_displacement_along_one_axis_at_298_K_Å": null, "rms_displacement_along_one_axis_at_0_K_Å": null, "rms_displacement_by_axis_at_298_K_Å": null}, "ground_state": {"method": "r²SCAN+rVV10", "program": "dft", "energy_above_hull_meV_per_atom": 104, "magnetic_order": "none"}, "notes_on_the_results": {"notes": ["No mode is imaginary at the wavevectors that were calculated. Between them the interpolation dips to 10i cm⁻¹ in a few modes, which is probably its own error.", "The zone's boundary is listed only where a wave doubles the cell. The softest mode there has 44% of its kinetic energy on Bi, 33% on Se and 23% on Ag, and moves the atoms mostly along a.", "The displacements are unsettled and may be far off, and the sums at 50 to 200 K are less sure than the rest, since they rest on the longest waves, which the interpolation makes too soft.", "It's calculated as a metal, without LO–TO splitting, so if the real crystal has a gap, the top of each band of modes may be too low.", "The dispersion's lines are in the reciprocal axes of the conventional cell, and run from Γ up to the wave that doubles the primitive cell. A point with * is interpolated, which is least sure for the lowest branches, and can make a real mode imaginary. On a superlattice under 10 Å across, a low mode with * can be off by half or more, as one was in our test of HfVGe. Here the interpolation may well make the lowest modes too soft.", "The remaining notes are on the crystal's structure and ground state.", "The crystal's relaxation began in space group P2_1/m with 10 atoms in the primitive cell, and ended within 0.03 Å of the higher symmetry of space group Cmcm.", "Spin–orbit coupling takes the ground state's density of states at the Fermi level from 0.07 to 0.11 per eV per atom."]}, "run_times": {"this_property": ["r²SCAN+rVV10 single point, 64 runs: from 17 s (10 atoms, 256 k-points) to 5.7 min (20 atoms, 288 k-points) on 16 vCPUs, summing to 86 min.", "phonopy, phonon spectrum and thermal properties from given force constants (10 atoms): 2 s on 4 vCPUs (AMD EPYC).", "phonopy, phonon density of states from given force constants (10 atoms): 2 s on 4 vCPUs (AMD EPYC).", "phonopy, phonon dispersion from given force constants (10 atoms): 2 s on 4 vCPUs (AMD EPYC).", "Together these used 23 vCPU-hours."]}}